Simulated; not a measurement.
{"formula": "Mg3Cr4(PO4)6", "space_group": "P-1", "property": "effective masses", "method": {"name": "r²SCAN+U without spin–orbit coupling or phonons, as the bare bands' conductivity masses, averaged over each edge's carriers at 300 K", "program": "The DFT code and BoltzTraP2 26.3.1"}, "notes": ["A carrier's mass is the harmonic mean over directions.", "The distance to the next band is the least at one k-point, among the states within 0.1 eV of the edge.", "The moments are held in their order, which a real crystal may have lost at 300 K. Another order, even of nearly the same energy, can halve or double a heavy mass.", "Values are capped at 50 mₑ. A heavier mass is only rough, and the interpolation's noise can make it far too light.", "These masses can depend strongly on the U, and with the same U two codes differed by a quarter in one of our tests. Real carriers in such a crystal may hop as small polarons, which are left out.", "The remaining notes are on the crystal's structure and ground state.", "In our tests on oxides, the gap in r²SCAN with a U missed measured ones by 0.5 eV on average, and was about as often too wide as too narrow.", "r²SCAN+U can choose the wrong magnetic order, or give one to a crystal that really has none."], "caution": "Some of these results are doubtful; see the notes after them.", "structure": {"cell": {"a": 6.281, "b": 7.864, "c": 9.25, "alpha": 105.18, "beta": 108.15, "gamma": 101.58}, "sites": [["Mg", "1a", 0, 0, 0], ["Mg", "2i", 0.2839, 0.8098, 0.2904], ["Cr", "2i", 0.0508, 0.716, 0.5232], ["Cr", "2i", 0.3821, 0.4593, 0.1101], ["P", "2i", 0.0939, 0.5963, 0.8338], ["P", "2i", 0.2252, 0.1471, 0.7668], ["P", "2i", 0.3914, 0.234, 0.3669], ["O", "2i", 0.0119, 0.1876, 0.6577], ["O", "2i", 0.0708, 0.5484, 0.6543], ["O", "2i", 0.1159, 0.7914, 0.9171], ["O", "2i", 0.1205, 0.536, 0.1599], ["O", "2i", 0.2082, 0.9465, 0.7027], ["O", "2i", 0.2231, 0.1994, 0.9408], ["O", "2i", 0.2458, 0.2863, 0.4648], ["O", "2i", 0.2677, 0.0383, 0.2371], ["O", "2i", 0.3154, 0.5426, 0.9186], ["O", "2i", 0.3728, 0.7633, 0.5066], ["O", "2i", 0.4493, 0.3714, 0.2856], ["O", "2i", 0.4568, 0.2657, 0.7694]], "relaxed_in": "r²SCAN+U (U = 1 eV on Cr)", "starting_structure": "a calculated one from the Open Quantum Materials Database"}, "values": {"electron_mass_mₑ": 5.9, "electron_masses_by_direction_mₑ": {"at 3° from a": 2.4, "at 14° from [111]": 12, "at 9° from [01−1]": "over 50"}, "electron_density_of_states_mass_mₑ": 6.6, "effective_density_of_conduction_states_at_300_K_per_cm3": 4.3e+20, "distance_to_the_next_conduction_band_of_its_spin_eV": 0.0, "hole_mass_mₑ": 7.5, "hole_masses_by_direction_mₑ": {"along a": 2.5, "at 11° from [111]": "over 50", "at 9° from [01−1]": "over 50"}, "hole_density_of_states_mass_mₑ": 9.0, "effective_density_of_valence_states_at_300_K_per_cm3": 6.8e+20, "distance_to_the_next_valence_band_of_its_spin_eV": 0.03}, "ground_state": {"method": "r²SCAN+U", "program": "dft", "energy_above_hull_meV_per_atom": 0, "magnetic_order": "antiferromagnetic"}, "notes_on_the_results": {"notes": ["Electrons: 2.38 mₑ at 3° from a, 12.0 at 14° from [111] and 290 at 9° from [01−1], with a harmonic mean of 5.92. Their density-of-states mass, with all bands and valleys, is 6.63 mₑ. At the edge's own wavevector, the next band of its spin lies 0.03 eV higher. Among the states within 0.1 eV of the edge, that vertical distance falls to zero.", "Holes: 2.52 mₑ along a, 430 at 11° from [111] and 9700 at 9° from [01−1], with a harmonic mean of 7.51. Their density-of-states mass, with all bands and valleys, is 9.05 mₑ. At the edge's own wavevector, the next band of its spin lies 0.03 eV lower. Among the states within 0.1 eV of the edge, that vertical distance is no smaller.", "The magnetic cell is twice as large as the crystal's primitive cell. That folds the bands, so the next band can be the same one, brought from another wavevector."], "on_the_method": {"known_error": "We have no test on magnets or on bands as narrow as its electrons' and holes', whose masses depend strongly on the functional and the U, and whose real carriers often hop as small polarons."}}, "run_times": {"this_property": ["r²SCAN+U single point with band energies, 7 runs (74 atoms, 48 k-points, spin-polarised): from 2.1 min (bands at 43 k-points) to 6.8 min (bands at 160 k-points) on 16 vCPUs (AMD EPYC), summing to 39 min.", "BoltzTraP2, band interpolation and Boltzmann transport (74 atoms, 22 bands, 301 irreducible k-points): 7 s on 4 vCPUs (AMD EPYC).", "Together these used 10 vCPU-hours."]}}